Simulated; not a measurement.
{"formula": "MoCrCo", "space_group": "Imma", "property": "altermagnetism and spin splitting", "method": {"name": "r²SCAN", "program": "The DFT code and BoltzTraP2 26.3.1", "known_error": "Its classing of a given order agreed with a second analysis for all 137 antiferromagnets in our tests, and r²SCAN overstated the largest splitting by 40% in the one metal that we set against photoemission (Yang et al., arXiv:2405.12575)."}, "notes": ["The remaining notes are on the crystal's structure and ground state.", "r²SCAN puts the magnetic metals Cr, Fe and Co too low in energy beside many of their compounds, so one that has been made can seem unstable, most of all where that element is among its competing phases.", "r²SCAN can give a metal moments that are too large, or that the real one lacks, and can choose the wrong order."], "caution": "The crystal's structure or ground state is in some doubt; see the notes after the results.", "values": {"is_altermagnet": true, "largest_spin_moment_within_a_sphere_μB": 1.35, "wave_type": "d", "mean_splitting_in_the_top_1_eV_of_filled_states_eV": 0.114, "mean_splitting_in_the_bottom_1_eV_of_empty_states_eV": 0.17, "largest_splitting_in_those_filled_states_eV": 0.738, "largest_spin_polarisation_of_a_current_percent": 12, "is_clearly_below_other_sorts_of_order": null, "best_other_order_less_best_altermagnet_meV_per_magnetic_atom": 13}, "structure": {"cell": {"a": 4.615, "b": 4.839, "c": 6.707}, "sites": [["Mo", "4e", 0, 0.25, 0.6253], ["Cr", "4c", 0.25, 0.25, 0.25], ["Co", "4a", 0, 0, 0]], "relaxed_in": "r²SCAN", "starting_structure": "a calculated one from the Alexandria database"}, "ground_state": {"method": "r²SCAN", "program": "dft", "energy_above_hull_meV_per_atom": 171, "magnetic_order": "antiferromagnetic"}, "notes_on_the_results": {"notes": ["In the calculated order, spins are opposed in all of the Cr–Cr pairs at 2.31 Å and in half of the Co–Cr pairs at 2.37 Å. The real crystal's pattern can be another.", "It is an altermagnet, of d-wave type. No translation or inversion takes one spin's atoms to the other's, but a twofold rotation does. So the two spins' bands are split, with a sign that changes across two surfaces through Γ. Of the orders that were searched, the best that isn't an altermagnet lies 26 meV per Cr or Co atom higher. That compares the best order of each sort on the structure and k-points of the search's rougher runs, and so leaves out what each gains by relaxing. An order that alternates from cell to cell is no altermagnet. For each of the 5 distinct ways to double the cell, the one that is most like this order was also run, with no atom moved from this order's own relaxed structure. The lowest of those, which alternates across the (101) planes, lies 13 meV per Cr or Co atom higher. The energy that is given for the best other order counts the lowest of the doubled cells too.", "The splittings leave out spin–orbit coupling, and are between each band and the same band of the other spin at its k-point. A mean splitting is over a mesh of 1,009 k-points that is skewed to keep off the planes where symmetry allows no splitting. The largest splitting found in the top 1 eV of the filled states is 0.74 eV, between −0.17 and +0.56 eV from the Fermi level, at a point near k = (0.21, 0.43, 0.21). Bands are paired in order of energy, which understates a splitting where they cross. By BoltzTraP2, at 300 K and with one relaxation time for both spins, a current is polarised by up to 12%, one way roughly along [1 −2 2] and the other way roughly along [1 −2 −2]. Here k is in the reciprocal axes of the conventional cell.", "The remaining notes are on the crystal's structure and ground state.", "In its magnetic order, a distortion strains the crystal by up to 0.3%, which is averaged out in the structure that is given."]}, "run_times": {"this_property": ["r²SCAN single point with band energies (6 atoms, 1,210 k-points, bands at 504 k-points, spin-polarised): 33 s on 16 vCPUs (AMD EPYC).", "BoltzTraP2, band interpolation and Boltzmann transport for one spin (6 atoms, 7 bands, 1,376 irreducible k-points): 12 s on 16 vCPUs (AMD EPYC).", "r²SCAN single point, 6 runs (spin-polarised): from 13 s (6 atoms, 8×8×8 k-mesh) to 93 s (12 atoms, 256 k-points) on 16 vCPUs (AMD EPYC), summing to 4.1 min.", "Together these used 77 vCPU-minutes."]}}